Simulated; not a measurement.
{"formula": "Ti2NiGa3", "space_group": "Pmm2", "property": "plasma frequency and Fermi velocity", "method": {"name": "r²SCAN", "program": "The DFT code and BoltzTraP2 26.3.1", "known_error": "In our tests on 28 metals, its plasma frequencies missed the measured ones by 13% in the median and were mostly too high, most of all in the magnets Fe and FeSn, at 1.7 and 2.6 times the measured."}, "notes": ["BoltzTraP2 interpolated the bands from 392 irreducible k-points. The sums over the Fermi surface are at 300 K, without spin–orbit coupling. The plasma frequency is Drude's, unscreened. All electrons are taken to have one mean free path λ, which isn't calculated. Correlations that make electrons heavier are left out."], "structure": {"cell": {"a": 2.921, "b": 4.165, "c": 7.194}, "sites": [["Ti", "1a", 0, 0, 0], ["Ti", "1b", 0, 0.5, 0.4931], ["Ni", "1c", 0.5, 0, 0.3256], ["Ga", "1c", 0.5, 0, 0.649], ["Ga", "1d", 0.5, 0.5, 0.1744], ["Ga", "1d", 0.5, 0.5, 0.8315]], "relaxed_in": "r²SCAN", "starting_structure": "a calculated one from the Alexandria database"}, "values": {"plasma_frequency_eV": 2.83, "rms_fermi_velocity_1e5_m_per_s": 3.31, "resistivity_times_mean_free_path_1e-16_ohm_m2": 21.0, "lowest_plasma_frequency_eV": 1.7, "highest_plasma_frequency_eV": 3.87, "resistivity_times_mean_free_path_along_best_axis_1e-16_ohm_m2": 11.6, "resistivity_times_mean_free_path_along_worst_axis_1e-16_ohm_m2": 52.4}, "ground_state": {"method": "r²SCAN", "program": "dft", "energy_above_hull_meV_per_atom": 74, "magnetic_order": "none"}, "notes_on_the_results": {"notes": ["The plasma frequency is 3.87 eV along a, 2.48 along b and 1.70 along c, with a root mean square of 2.83. On their own k-mesh, these sums have 0.41 states per eV and atom at the Fermi level.", "The resistivity times λ is 11.6 × 10⁻¹⁶ Ω m² along a, 26.9 along b and 52.4 along c, with a harmonic mean of 21.0."]}, "run_times": {"this_property": ["r²SCAN single point with band energies, 2 runs (6 atoms, 504 k-points): 11 s (bands at 156 k-points) and 24 s (bands at 320 k-points) on 4 vCPUs (AMD EPYC).", "r²SCAN single point with band energies (6 atoms, 504 k-points, bands at 392 k-points): 22 s on 16 vCPUs (Intel Xeon).", "BoltzTraP2, band interpolation and Boltzmann transport, 2 runs (6 atoms, 5 bands): 3 s (156 irreducible k-points) and 4 s (392 irreducible k-points) on 4 vCPUs (AMD EPYC).", "Together these used 8.7 vCPU-minutes."]}}